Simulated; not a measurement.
{"formula": "Ga2SiSe", "space_group": "I-42d", "property": "point defect", "of": {"defect": "Pm on Ga's site"}, "method": {"name": "HSE06 supercell at one k-point, with the atoms held where r²SCAN left them after a search in PBEsol, and corrected for its size, with the 4f electrons of Pm held in the core, as many as Pm³⁺ has", "program": "VASP 6.6.1, with our DFT code for the band gap and the permittivities, and pydefect 0.10.1 for the correction", "known_error": "This sort of defect wasn't checked systematically, but donors' levels deeper than 0.1 eV were 0.3 eV from measured ones on average, and anion vacancies' 0.5 eV; any level at which the 4f shell of Pm gains or loses an electron is missing, and so is any charge that needs one."}, "notes": ["Charges from +2 to −2 were calculated, in a supercell of 48 atoms whose images lie 10.7 Å apart. There, at one mean-value k-point, away from Γ, VASP relaxed 17 defect structures with PBEsol, and then, with r²SCAN, the best at each charge that the defect held. A relaxation stops, often at its first step in the second functional, once it is predicted to gain under 4 meV more in the first or 8 meV in the second, and that gain is counted. One that runs out of steps may have up to 50 meV left. The size correction (after Kumagai and Oba) uses a static permittivity of 14.1 to 14.6 by axis.", "The 4f electrons of Pm are held in the core, so any band edge, level or trapping that they would bring is left out.", "An electron that might trap itself beside it wasn't sought. This Pm has no valence electron left to give once the defect's charge is 0, so at +2 the further holes are on the host's atoms. Only the nearest neighbours are listed, so longer bonds may be left out.", "The remaining notes are on the crystal's structure and ground state.", "The gap in r²SCAN is typically 20 to 30% too narrow, by our tests."], "structure": {"cell": {"a": 5.679, "c": 11.481}, "sites": [["Ga", "8d", 0.2233, 0.25, 0.125], ["Si", "4a", 0, 0, 0], ["Se", "4b", 0, 0, 0.5]], "relaxed_in": "r²SCAN", "starting_structure": "a calculated one from the Alexandria database"}, "values": {"host_band_gap_eV": 1.75, "stable_charges": [2, 0], "transition_levels": [{"charges": "+2/0", "above_valence_band_eV": 0.43, "below_conduction_band_eV": 1.33}]}, "ground_state": {"method": "r²SCAN", "program": "our DFT code", "energy_above_hull_meV_per_atom": 37, "magnetic_order": "none"}, "notes_on_the_results": {"notes": ["VASP then ran HSE06 on four of the defect's structures and on the perfect cell, with the atoms held. Those are the states that were stable in r²SCAN or might become so, and the hybrid hasn't tested any other charge. The valence-band top is the perfect cell's highest level, moved by r²SCAN's step from its k-point to the true top, and the gap of 1.8 eV is HSE06's by our DFT code.", "As the Fermi level rises through the gap, the defect's charge goes from +2 to 0. (+2/0) lies 0.43 eV above the valence-band top and 1.33 eV below the conduction-band bottom. It takes more than one electron at once (negative U), and there the charge +1 lies 0.26 eV higher. No negative state was found to be stable in the gap (though the crossing (0/−1) lies only 0.20 eV inside the conduction band).", "Counting from the valence-band top, the study from r²SCAN's energies, in the same gap, has (+2/0) at 0.35 eV.", "At a charge of 0, it has 2 Si at 2.76 to 3.02 Å, 2 Se at 2.77 Å and 2 Ga at 3.36 Å, where Ga had 2 Si at 2.38 Å and 2 Se at 2.56 Å, and lies 1.1 Å off the site. At a charge of +2, it has 2 Se at 2.82 Å, 2 Si at 2.96 to 3.02 Å and 1 Ga at 3.25 Å, where Ga had 2 Si at 2.38 Å and 2 Se at 2.56 Å, and lies 1.0 Å off the site, and one Si atom has moved 1.2 Å away from the defect's site, and two Si have formed a bond of 2.46 Å."]}, "run_times": {"this_property": ["Our DFT code, r²SCAN single point (8 atoms, 75 k-points): 6 s on 4 vCPUs (AMD EPYC).", "Our DFT code, HSE06 single point with band energies (8 atoms, 75 k-points, bands at 2 k-points): 37 s on 16 vCPUs (AMD EPYC).", "Our DFT code, r²SCAN single point with band energies (8 atoms, 5×5×5 k-mesh, bands at 4 k-points): 9 s on 4 vCPUs (AMD EPYC).", "Our DFT code, r²SCAN DFPT Γ-point phonons, permittivity and Born charges with their ground state (8 atoms, 147 k-points, further k-points of its own for the field's response): 42 s on 16 vCPUs (AMD EPYC).", "pydefect, finite-size charge corrections, 21 runs: 2 to 3 s each on 4 vCPUs (AMD EPYC), summing to 43 s.", "Its runs, timed or not, include those on the perfect crystal, and the semilocal search for the defect's structures."]}}